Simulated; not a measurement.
{"formula": "Sr5Sb3", "space_group": "P6_3/mcm", "property": "Mössbauer parameters", "of": {"nucleus": "121Sb"}, "method": {"name": "r²SCAN+rVV10", "program": "dft", "known_error": "In our tests its isomer shifts missed 16 measured ones by 0.5 mm/s on average, and its quadrupole couplings missed 83 measured ones of various elements, three of them Sb's, by 10% in the median."}, "notes": ["The parameters are for atoms at rest. Velocities are for the γ ray of 37.13 keV. The coupling is eQVzz, for the ground level's tabulated quadrupole moment Q of −543 mb (Stone, IAEA, INDC(NDS)-0833, 2021).", "The hyperfine field rests on the calculated magnetic order, leaves out its orbital and dipolar parts, and isn't given as a value. At Sb in Pd₂MnSb it was 15% too large (Phys. Rev. C 13, OSTI 7362589).", "The isomer shift is against InSb, from the density at the nucleus by a straight line that is fitted to the measured shifts of 16 sites. In our tests that line put InSb itself at +0.47 mm/s, and not at zero. How well it ranks similar crystals hasn't been tested.", "Spin–orbit coupling is left out, which can move the gradients at and beside Sb. In our tests it moved some heavy elements' by next to nothing, and Bi's in Bi₂Se₃ by over half.", "The gradients are those of the magnetic state, whose order, uneven filling of the orbitals or slight distortion can give a site a gradient or an asymmetry that the structure's symmetry forbids.", "Where the asymmetry is near 1, the signs and Vzz's axis say little.", "The remaining notes are on the crystal's structure and ground state.", "r²SCAN+rVV10 can give a metal moments that are too large, or that the real one lacks, and can choose the wrong order."], "caution": "The crystal's structure or ground state is in some doubt; see the notes after the results.", "structure": {"cell": {"a": 9.525, "c": 7.377}, "sites": [["Sr", "4d", "1/3", "2/3", 0], ["Sr", "6g", 0.2533, 0, 0.25], ["Sb", "6g", 0.6102, 0, 0.25]], "relaxed_in": "r²SCAN+rVV10", "starting_structure": "a calculated one from the Materials Project"}, "values": {"sites": {"Sb": {"isomer_shift_mm_per_s": 1.33, "quadrupole_coupling_mm_per_s": -2.16, "Vzz_1e21_V_per_m2": 4.93, "asymmetry": 0.92, "Vzz_axis": "along c", "contact_hyperfine_field_T": null}}}, "ground_state": {"method": "r²SCAN+rVV10", "program": "dft", "energy_above_hull_meV_per_atom": 0, "magnetic_order": "ferromagnetic", "kind_of_order_is_decided_in_this_method": false}, "notes_on_the_results": {"notes": ["At Sb the calculation gives a contact hyperfine field of +3.3 T, counted as positive along the crystal's net spin moment.", "By Löwdin's projections, Sb's valence shell holds 1.46 s and 3.99 p electrons, of which the p orbital along the axis of Vzz holds 1.31 electrons, and the two across it 1.34 each on average. These counts move charge from anions to cations, so they compare only between sites with like neighbours, and to about 0.03 electron. In our tests an imbalance of under 0.2 electron followed the gradient poorly. In a few test crystals an s electron was worth about −19 mm/s of shift, and a p electron +1.", "The remaining notes are on the crystal's structure and ground state.", "The magnetic order is undecided, since a rougher run with opposed spins, which are slight within the atomic spheres, ended near or below parallel spins and wasn't followed up.", "The ground state's bands, in r²SCAN+rVV10, touch or overlap only slightly, and that functional can close a real gap."]}, "run_times": {"this_property": ["r²SCAN+rVV10 single point with electric field gradients, 2 runs (16 atoms, spin-polarised): 41 s (189 k-points) and 59 s (441 k-points) on 16 vCPUs (AMD EPYC).", "r²SCAN+rVV10 single point (16 atoms, 189 k-points, spin-polarised): 51 s on 16 vCPUs (AMD EPYC).", "Together these used 40 vCPU-minutes."]}}